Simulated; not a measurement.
{"formula": "Y6NiZn5", "space_group": "Cmmm", "property": "relaxed structure and formation energy", "method": {"name": "r²SCAN", "program": "dft", "known_error": "On alloys and other crystals with few anions or none in our tests, it missed measured formation enthalpies by 0.05 eV per atom and volumes by 1.5% on average. Its competing phases and elements may have used any of our builds. Put on one zero, their energies agreed within 0.13 meV per atom in nine of ten, but about one magnetic run in fifty ended in another state."}, "notes": ["A learned potential took the relaxation's first steps, and DFT finished it. No distortion of lower symmetry was looked for, except any that an order of spins or orbitals brings, so the crystal may be unstable against one.", "The hull is built from a list of measured and predicted phases of these elements, in the same method. Most of those were relaxed by a learned potential and then loosely by DFT, which in a few left the potential's cell as it was.", "In our tests the cohesive energies of 22 transition metals missed by 0.4 eV per atom on average, and a compound carries its elements' errors in proportion.", "The states at the Fermi level are averaged over about 0.1 eV.", "A label such as Y1 counts that element's sites, in the structure's order.", "The formation energy is relative to hcp Y (ferromagnetic in r²SCAN, unlike the real metal; the moments lower that metal by about 40 meV per Y atom), ferromagnetic fcc Ni and hcp Zn.", "Our list of phases has no other structure of this formula, so none was compared."], "structure": {"cell": {"a": 4.996, "b": 14.963, "c": 7.063}, "sites": [["Y", "4k", 0, 0, 0.2416], ["Y", "8n", 0, 0.3376, 0.2456], ["Ni", "2b", 0.5, 0, 0], ["Zn", "2c", 0.5, 0, 0.5], ["Zn", "4i", 0, 0.1722, 0], ["Zn", "4j", 0, 0.169, 0.5]], "relaxed_in": "r²SCAN", "before_relaxation": {"source": "a calculated one from the Alexandria database", "space_group": "Cmmm", "cell": {"a": 5.024, "b": 15.037, "c": 7.101}, "sites": [["Y", "4k", 0, 0, 0.2418], ["Y", "8n", 0, 0.3375, 0.2462], ["Ni", "2b", 0.5, 0, 0], ["Zn", "2c", 0.5, 0, 0.5], ["Zn", "4i", 0, 0.1725, 0], ["Zn", "4j", 0, 0.169, 0.5]]}}, "values": {"formation_energy_eV_per_atom": -0.372, "energy_above_hull_meV_per_atom": 12, "cohesive_energy_eV_per_atom": 3.43, "band_gap_eV": 0.0, "states_at_fermi_level_per_eV_per_atom": 0.72, "unenhanced_sommerfeld_coefficient_mJ_per_K2_per_mol_of_atoms": 1.69, "density_g_per_cm3": 5.78, "volume_Å3_per_atom": 22.0, "magnetic_order": "none", "dimensions_of_bonding": 3, "is_polar": false, "nearest_neighbours_Å": {"Y–Ni": 2.99, "Y–Zn": 3.02}, "neighbours": {"Y1": "2 Ni at 3.03 Å, 6 Zn (4 at 3.09 and 2 at 3.12 Å) and 6 Y (1 at 3.41, 4 at 3.48 and 1 at 3.65 Å)", "Y2": "1 Ni at 2.99 Å, 7 Zn at 3.02 to 3.10 Å and 6 Y at 3.47 to 3.62 Å", "Ni": "8 Y (4 at 2.99 and 4 at 3.03 Å) [cube]", "Zn1": "8 Y (4 at 3.02 and 4 at 3.09 Å)", "Zn2": "8 Y (2 at 3.02, 4 at 3.04 and 2 at 3.09 Å)", "Zn3": "8 Y (4 at 3.08, 2 at 3.10 and 2 at 3.12 Å)"}, "shortest_distances_of_other_pairs_Å": {"Zn–Zn": 3.41, "Ni–Zn": 3.53}, "lowest_mixture_of_other_formulas": [{"formula": "YZn", "space_group": "Pm-3m", "share_of_atoms": 0.833, "formation_energy_eV_per_atom": -0.385, "structure_is_from": "the Materials Project"}, {"formula": "YNi", "space_group": "Pnma", "share_of_atoms": 0.167, "formation_energy_eV_per_atom": -0.374, "structure_is_from": "the Materials Project"}], "energy_above_that_mixture_meV_per_atom": 12}, "notes_on_the_results": {"notes": ["The relaxed crystal is itself among the listed phases, one from Alexandria.", "No lower state came from starting with parallel spins."]}, "run_times": {"relaxation_and_ground_state": ["The learned potential PET-OMat, first guess at the structure, which DFT may not use (12 atoms): 11 s on 4 vCPUs (AMD EPYC).", "r²SCAN single point, 5 runs (12 atoms): from 16 s (144 k-points, light settings) to 36 s (144 k-points, spin-polarised, light settings) on 4 vCPUs (AMD EPYC), summing to 2.4 min.", "r²SCAN relaxation (12 atoms, 144 k-points, 4 steps): 11 s on 16 vCPUs (AMD EPYC).", "r²SCAN single point with band energies (12 atoms, 162 k-points, bands at 190 k-points): 14 s on 16 vCPUs (AMD EPYC).", "Together these used 17 vCPU-minutes."]}}